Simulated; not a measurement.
{"formula": "Sr3CoTaO7", "space_group": "Aea2", "property": "effective masses", "method": {"name": "r²SCAN+U without spin–orbit coupling or phonons, as the bare bands' conductivity masses, averaged over each edge's carriers at 300 K", "program": "The DFT code and BoltzTraP2 26.3.1", "known_error": "We have no test on magnets, whose masses depend strongly on the functional and the U."}, "notes": ["A carrier's mass is the harmonic mean over directions.", "The distance to the next band is the least at one k-point, among the states within 0.1 eV of the edge.", "Spin–orbit coupling on its heavy atoms can change the masses markedly.", "The moments are held in their order, which a real crystal may have lost at 300 K. Another order, even of nearly the same energy, can halve or double a heavy mass.", "Values are capped at 50 mₑ. A heavier mass is only rough, and the interpolation's noise can make it far too light.", "These masses can depend strongly on the U, and with the same U two codes differed by a quarter in one of our tests. Real carriers in such a crystal may hop as small polarons, which are left out.", "Coordinates of k are in the reciprocal axes of the conventional cell.", "The remaining notes are on the crystal's structure and ground state.", "In our tests on oxides, the gap in r²SCAN with a U missed measured ones by 0.5 eV on average, and was about as often too wide as too narrow.", "r²SCAN+U can choose the wrong magnetic order, or give one to a crystal that really has none.", "With a U, an order of the d orbitals can distort a crystal far more than it really does."], "caution": "Some of these results are doubtful; see the notes after them.", "structure": {"cell": {"a": 5.489, "b": 5.49, "c": 21.509}, "sites": [["Sr", "4a", 0, 0, 0], ["Sr", "4a", 0, 0, 0.1639], ["Sr", "4a", 0, 0, 0.3747], ["Co", "4a", 0, 0, 0.5764], ["Ta", "4a", 0, 0, 0.7765], ["O", "4a", 0, 0, 0.4832], ["O", "4a", 0, 0, 0.6883], ["O", "4a", 0, 0, 0.8723], ["O", "8b", 0.1976, 0.1975, 0.2796], ["O", "8b", 0.2398, 0.2621, 0.0848]], "relaxed_in": "r²SCAN+U (U = 2.3 eV on Co)", "starting_structure": "a calculated one from the Materials Project"}, "values": {"electron_mass_mₑ": 0.57, "electron_masses_by_direction_mₑ": {"along a": 0.37, "along b": 0.39, "along c": "over 50"}, "electron_density_of_states_mass_mₑ": 1.3, "effective_density_of_conduction_states_at_300_K_per_cm3": 3.7e+19, "conduction_bottom_at": "Γ", "distance_to_the_next_conduction_band_of_its_spin_eV": 0.11, "hole_mass_mₑ": 0.93, "hole_masses_by_direction_mₑ": {"along b": 0.62, "along a": 0.63, "along c": "over 50"}, "hole_density_of_states_mass_mₑ": 2.4, "effective_density_of_valence_states_at_300_K_per_cm3": 9.2e+19, "valence_top_at": "zone-boundary point k = (0.5, 0, 1)", "distance_to_the_next_valence_band_of_its_spin_eV": 0.69}, "ground_state": {"method": "r²SCAN+U", "program": "dft", "energy_above_hull_meV_per_atom": 26, "magnetic_order": "antiferromagnetic", "kind_of_order_is_decided_in_this_method": false}, "notes_on_the_results": {"notes": ["Electrons, whose edge lies at Γ: 0.37 mₑ along a, 0.39 along b and over 1100 along c, with a harmonic mean of 0.57. Their density-of-states mass, with all bands and valleys, is 1.30 mₑ. At the edge's own wavevector, the next band of its spin lies 0.20 eV higher. Among the states within 0.1 eV of the edge, that vertical distance falls to about 0.11 eV.", "Holes, whose edge lies at the zone-boundary point k = (0.5, 0, 1): 0.62 mₑ along b, 0.63 along a and 120 along c, with a harmonic mean of 0.93. Their density-of-states mass, with all bands and valleys, is 2.38 mₑ. At the edge's own wavevector, the next band of its spin lies 0.78 eV lower. Among the states within 0.1 eV of the edge, that vertical distance falls to about 0.69 eV.", "The gap of these bands, 1.45 eV, is well under HSE06's, 2.46, but HSE06 can overstate the gaps of such compounds, so either may be the nearer.", "The remaining notes are on the crystal's structure and ground state.", "The crystal's relaxation began in space group P1 with 48 atoms in the primitive cell, and ended within 0.03 Å of the higher symmetry of space group Aea2.", "Against the structure on which the magnetic orders were first compared, the lowest one's relaxation strains the crystal by up to 1.3% and shifts atoms by up to 0.43 Å."]}, "run_times": {"this_property": ["r²SCAN+U single point with band energies, 6 runs (24 atoms, 140 k-points, spin-polarised): from 38 s (bands at 1 k-point) to 6.5 min (bands at 303 k-points) on 16 vCPUs, summing to 23 min.", "BoltzTraP2, band interpolation and Boltzmann transport (24 atoms, 8 bands, 618 irreducible k-points): 6 s on 4 vCPUs (AMD EPYC).", "Together these used 6.1 vCPU-hours."]}}